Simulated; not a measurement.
{"formula": "CoBPO4(OH)2", "space_group": "P3_121", "property": "band gap", "method": {"name": "HSE06, without phonons or spin–orbit coupling", "program": "dft", "known_error": "In our tests on 44 magnetic insulators of 3d metals, HSE06 missed the measured gap, mostly an edge of absorption, by 0.7 eV on average, and was usually too wide."}, "notes": ["Excitations within a partly filled d shell can absorb light far below this gap.", "The remaining notes are on the crystal's structure and ground state.", "r²SCAN+U can choose the wrong magnetic order, or give one to a crystal that really has none."], "caution": "The crystal's structure or ground state is in some doubt; see the notes after the results.", "structure": {"cell": {"a": 7.467, "c": 12.713}, "sites": [["Co", "3a", 0.1346, 0, "1/3"], ["Co", "3b", 0.2387, 0, "5/6"], ["H", "6c", 0.1073, 0.6437, 0.333], ["H", "6c", 0.27, 0.5669, 0.0776], ["B", "6c", 0.2586, 0.5675, 0.5421], ["P", "6c", 0.0691, 0.3202, 0.9046], ["O", "6c", 0.0247, 0.2158, 0.3302], ["O", "6c", 0.0765, 0.4732, 0.4716], ["O", "6c", 0.0901, 0.8823, 0.4865], ["O", "6c", 0.1682, 0.7554, 0.2826], ["O", "6c", 0.2142, 0.5514, 0.1483], ["O", "6c", 0.2468, 0.7295, 0.607]], "relaxed_in": "r²SCAN+U (U = 2.3 eV on Co)", "starting_structure": "a measured one from the Crystallography Open Database"}, "values": {"band_gap_eV": 5.07, "gap_type": "direct", "valence_top_at": "M", "conduction_bottom_at": "M", "least_direct_gap_eV": 5.07, "sizes_of_the_largest_moments_within_atomic_spheres_μB": {"Co": 2.66}}, "ground_state": {"method": "r²SCAN+U", "program": "dft", "energy_above_hull_meV_per_atom": 0, "band_gap_eV": 3.97, "magnetic_order": "ferromagnetic", "kind_of_order_is_decided_in_this_method": false}, "notes_on_the_results": {"notes": ["Both edges belong to the minority spin.", "The remaining notes are on the crystal's structure and ground state.", "The magnetic order is undecided, since the lowest states are too close to rank with confidence."]}, "run_times": {"this_property": ["HSE06 single point with band energies (66 atoms, 9 k-points, bands at 4 k-points, spin-polarised): 2.5 min on 32 vCPUs (AMD EPYC)."]}}